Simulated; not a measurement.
{"formula": "LaY2Co6", "space_group": "P6/mmm", "property": "plasma frequency and Fermi velocity", "method": {"name": "r²SCAN", "program": "The DFT code and BoltzTraP2 26.3.1", "known_error": "In our tests on 28 metals, its plasma frequencies missed the measured ones by 13% in the median and were mostly too high, most of all in the magnets Fe and FeSn, at 1.7 and 2.6 times the measured."}, "notes": ["BoltzTraP2 interpolated the bands from 900 irreducible k-points. The sums over the Fermi surface are at 300 K, without spin–orbit coupling. The plasma frequency is Drude's, unscreened. All electrons are taken to have one mean free path λ, which isn't calculated. Correlations that make electrons heavier are left out.", "These are the figures of the magnetic order that is given, and can change much with that order.", "The remaining notes are on the crystal's structure and ground state.", "r²SCAN puts the magnetic metals Cr, Fe and Co too low in energy beside many of their compounds, so one that has been made can seem unstable, most of all where that element is among its competing phases.", "r²SCAN can give a metal moments that are too large, or that the real one lacks, and can choose the wrong order."], "structure": {"cell": {"a": 6.781, "c": 4.138}, "sites": [["La", "1a", 0, 0, 0], ["Y", "2c", "1/3", "2/3", 0], ["Co", "6k", 0.336, 0, 0.5]], "relaxed_in": "r²SCAN", "starting_structure": "a calculated one from the Alexandria database"}, "values": {"plasma_frequency_eV": 2.1, "rms_fermi_velocity_1e5_m_per_s": 3.49, "resistivity_times_mean_free_path_1e-16_ohm_m2": 41.5, "lowest_plasma_frequency_eV": 1.24, "highest_plasma_frequency_eV": 2.42, "resistivity_times_mean_free_path_along_best_axis_1e-16_ohm_m2": 32.6, "resistivity_times_mean_free_path_along_worst_axis_1e-16_ohm_m2": 91.1}, "ground_state": {"method": "r²SCAN", "program": "dft", "energy_above_hull_meV_per_atom": 65, "magnetic_order": "antiferromagnetic"}, "notes_on_the_results": {"notes": ["The plasma frequency is 2.42 eV in the ab plane and 1.24 along c, with a root mean square of 2.10. On their own k-mesh, these sums have 0.25 states per eV and atom at the Fermi level.", "The resistivity times λ is 32.6 × 10⁻¹⁶ Ω m² in the ab plane and 91.1 along c, with a harmonic mean of 41.5."]}, "run_times": {"this_property": ["r²SCAN single point with band energies, 16 runs (18 atoms, 384 k-points, spin-polarised): from 36 s (bands at 32 k-points) to 88 s (bands at 160 k-points) on 16 vCPUs (AMD EPYC), summing to 19 min.", "BoltzTraP2, band interpolation and Boltzmann transport, 5 runs (18 atoms, 20 bands): from 5 s (32 irreducible k-points) to 14 s (900 irreducible k-points) on 4 vCPUs, summing to 38 s.", "Together these used 5.2 vCPU-hours."]}}